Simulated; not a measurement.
{"formula": "Ag10Si4O13", "space_group": "P-1", "property": "point defect", "of": {"defect": "Al on Si's site", "site": ["Si", "2i", 0.2159, 0.577, 0.7451]}, "method": {"name": "r²SCAN supercell at one k-point, searched from several starting structures in PBEsol, relaxed in VASP, given its energies by single points in our DFT code, corrected for its size, and set against HSE06's band edges", "program": "VASP 6.6.1 for the supercells' structures, with our DFT code for their energies, our DFT code for the band edges and the permittivity, and pydefect 0.10.1 for the correction", "known_error": "Twenty-four acceptors' levels were 0.26 eV from measured ones on average, and mostly too deep, and localised holes were up to 0.8 eV too deep; formation energies were 0.5 eV off for Schottky and Frenkel pairs, nearly all in halides, and a like calculation of neutral oxygen vacancies was 0.8 eV off. All those tests but the oxygen vacancies' had VASP's energies for the supercells, and not our DFT code's. The cells weren't relaxed again in our DFT code, which would usually change the energies only slightly. A capture's relaxation and emission peak are more sensitive to that."}, "notes": ["Only the nearest neighbours are listed, so longer bonds may be left out.", "The remaining notes are on the crystal's structure and ground state.", "r²SCAN puts Cu's and Ag's filled d levels too high, so such a compound's gap is typically 0.8 to 1.5 eV too narrow, and can close."], "caution": "Some of these results are doubtful; see the notes after them.", "values": {"host_band_gap_eV": 1.63, "stable_charges": [0, -1], "further_charges_may_be_stable": true, "transition_levels": [{"charges": "0/-1", "above_valence_band_eV": 0.69, "below_conduction_band_eV": 0.94, "kind": "hole localised at the defect"}], "formation_energy_with_fermi_level_at_valence_band_top_eV": {"0": 1.03, "-1": 1.72}, "formation_energy_with_fermi_level_in_mid_gap_eV": 0.91, "growth_for_these_energies": {"chemical_potentials_from_elements_at_0_K_eV": {"Al": -7.86, "Si": -8.23}, "in_equilibrium_with": ["the phases into which the crystal would decompose, in its place", "solid SiO₂ from the Materials Project", "solid Ag₄SiO₄ from the Materials Project", "solid Ag₃O from the Materials Project", "solid AgAlO₂ from the Materials Project"]}, "unpaired_electrons": {"0": 1, "-1": 0}, "capture_of_a_carrier": {"charge_before": 0, "captures": "electron", "zero_phonon_line_eV": 0.94, "relaxation_energy_eV": 0.54, "mean_phonon_energy_meV": 51, "huang_rhys_factor": null, "classical_barrier_to_nonradiative_capture_eV": 0.07, "emission_peak_if_radiative_eV": null, "emission_width_at_300_K_eV": null}}, "structure": {"cell": {"a": 7.996, "b": 9.211, "c": 11.367, "alpha": 112.49, "beta": 98.25, "gamma": 101.56}, "sites": [["Ag", "2i", 0.0114, 0.1968, 0.076], ["Ag", "2i", 0.1231, 0.5983, 0.1341], ["Ag", "2i", 0.1678, 0.7192, 0.4202], ["Ag", "2i", 0.1539, 0.4058, 0.4205], ["Ag", "2i", 0.2131, 0.1654, 0.5626], ["Ag", "2i", 0.3208, 0.3695, 0.9295], ["Ag", "2i", 0.3049, 0.0693, 0.0606], ["Ag", "2i", 0.3836, 0.7673, 0.0431], ["Ag", "2i", 0.4269, 0.8691, 0.3282], ["Ag", "2i", 0.4297, 0.267, 0.4076], ["Si", "2i", 0.0716, 0.966, 0.2499], ["Si", "2i", 0.2159, 0.577, 0.7451], ["Si", "2i", 0.2637, 0.9106, 0.7344], ["Si", "2i", 0.4464, 0.5118, 0.2511], ["O", "2i", 0.0158, 0.791, 0.1226], ["O", "2i", 0.1093, -0.005, 0.7082], ["O", "2i", 0.1154, 0.4093, 0.6166], ["O", "2i", 0.1572, 0.7287, 0.7216], ["O", "2i", 0.1691, 0.5797, 0.8793], ["O", "2i", 0.1768, 0.1185, 0.2231], ["O", "2i", 0.1893, 0.9588, 0.376], ["O", "2i", 0.2745, 0.4215, 0.1271], ["O", "2i", 0.3675, 0.8872, 0.6208], ["O", "2i", 0.3894, 0.5578, 0.3892], ["O", "2i", 0.3914, 0.0143, 0.8809], ["O", "2i", 0.4311, 0.6176, 0.7606], ["O", "2i", 0.4318, 0.3268, 0.7556]], "relaxed_in": "r²SCAN", "starting_structure": "a measured one from the Crystallography Open Database"}, "ground_state": {"method": "r²SCAN", "program": "our DFT code", "energy_above_hull_meV_per_atom": 23, "magnetic_order": "none"}, "notes_on_the_results": {"notes": ["Charges from +1 to −1 were calculated, in a supercell of 108 atoms whose images lie 10.9 Å apart. There, at one mean-value k-point, away from Γ, VASP relaxed ten defect structures with PBEsol, and then, with r²SCAN, the best at each charge that the defect held. A relaxation stops, often at its first step in the second functional, once it is predicted to gain under 4 meV more in the first or 8 meV in the second, and that gain is counted. One that runs out of steps may have up to 50 meV left. The size correction (after Kumagai and Oba) uses a static permittivity of 9.8 to 15.2 by axis. Of three sites it is on the one that is lowest at a charge of −1, by 0.15 and 0.42 eV in PBEsol. Its other charges were started only there, and on another site its levels may differ. Of the four sites that Si has, only three were calculated.", "Aligned by the mean electrostatic potential, HSE06's valence-band top lies 0.77 eV below r²SCAN's, and its conduction-band bottom 0.21 eV above r²SCAN's, whose gap is 0.65 eV with the supercell's settings. Unless it is said below, a deep level stays put while those edges move, so its depth changes by that edge's shift.", "The formation energies and levels are from single points in our DFT code with r²SCAN, at the same k-point, on the structures that VASP relaxed: the perfect cell's and the defect's at a charge of −1, and also as the trapped hole distorts it. The elements' energies are our DFT code's too, as the chemical potentials are. The structures, the spins, the orbitals that decide which states count and the relaxation that follows a capture are VASP's. So are r²SCAN's own gap and band edges above, and the energy by which the perfect crystal traps a carrier, which therefore compares only roughly with the energies here.", "At the level (0/−1) the hole is localised on a single Ag (one with 3 O neighbours). Its energy is taken from the orbital that it empties, in the distorted cell with that orbital filled, since r²SCAN would spread it out, and moves with the valence-band top from r²SCAN to HSE06. It isn't known whether the defect can turn positive, since no starting structure put a second hole into the first one's distortion.", "At a charge of −1, it has 4 O at 1.74 to 1.78 Å, where Si had 4 O at 1.61 to 1.66 Å. At a charge of 0 the defect has the localised hole. 48% of its orbital is on one Ag, with 19% in all on two O nearby. The Ag's 3 bonds to O, of 2.20 to 2.59 Å, shorten by between 0.07 and 0.34 Å.", "By these energies the crystal can't form from O₂ at 1000 K and 1 bar (−1.10 eV for O), so, of the growths that its competing phases allow, the one that needs the least of that gas is taken, whether or not it is the best. These energies put the crystal 23 meV per atom above its competing phases of other formulas, which is within the functional's error, so it is taken as level with them, which narrows the chemical potentials' range or fixes them.", "At a charge of 0 the defect can capture an electron from the conduction-band bottom, which frees 0.94 eV. The atoms then move, by 5.8 amu^½ Å in mass-weighted distance, and give 0.54 eV to phonons, so the emission peaks at 0.40 eV. Of that relaxation, 0.20 eV is the correction for the cell's size, mostly for the ions' polarisation beyond it. The motion and its forces are only those within the cell. By the forces that set off that motion, the phonons' mean energy is 51 meV, and so the Huang–Rhys factor is 11. That makes the band 0.39 eV wide at half its height in the cold, and 0.45 eV at 300 K. The two states' parabolas cross 0.07 eV up, which is the classical barrier to capture without light. Any error in HSE06's gap passes into these energies. Stiff modes rule the phonons' mean energy, and far softer ones the atoms' motion, so that Huang–Rhys factor can't be trusted. By these energies so much of what the capture frees goes to phonons that it would hardly give light, so its peak and width are only for information. In our tests in GaN, this method's emission peaks were 0.15 to 0.9 eV too low.", "By this method a hole also traps itself in the perfect crystal, by 0.35 eV, so no more than the rest of its depth binds it to the defect.", "The remaining notes are on the crystal's structure and ground state.", "The crystal's relaxation moved far from the starting structure."]}, "run_times": {"this_property": ["Our DFT code, r²SCAN single point (54 atoms, 18 k-points): 15 s on 16 vCPUs (AMD EPYC).", "Our DFT code, HSE06 single point with band energies (54 atoms, 12 k-points, bands at 1 k-point): 7.5 min on 32 vCPUs (AMD EPYC).", "Our DFT code, r²SCAN single point with band energies (54 atoms, 36 k-points, bands at 4 k-points): 28 s on 16 vCPUs (AMD EPYC).", "Our DFT code, r²SCAN DFPT Γ-point phonons, permittivity and Born charges with their ground state (54 atoms, 60 k-points, further k-points of its own for the field's response): 61 min on 16 vCPUs (AMD EPYC).", "pydefect, finite-size charge corrections, 16 runs: 2 to 4 s each on 4 vCPUs (Intel Xeon), summing to 39 s.", "Our DFT code, r²SCAN single point, 3 runs (108 atoms, 1 k-point): from 99 s to 2.4 min (charged cell) on 4 vCPUs (Intel Xeon), summing to 6.3 min.", "Our DFT code, r²SCAN single point with band energies (54 atoms, 36 k-points, bands at 12 k-points): 4.8 min on 4 vCPUs (Intel Xeon).", "Its runs, timed or not, include those on the perfect crystal, and any on an element, but not those behind its hull of competing phases."]}}